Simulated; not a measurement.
{"title": "Solution and diffusion of N in amorphous Ir₄₅Ta₅₅", "host": "amorphous Ir₄₅Ta₅₅", "guest": "N", "method": "Plane-wave PAW DFT in VASP 6.6.1, as means over periodic cells of 100 to 120 atoms that learned potentials quenched. The learned potential PET-MAD-S 1.6 mapped the guest's sites and hops. r²SCAN chose among them, and relaxed the lowest site and the highest saddle. PBEsol and RPBE are single points on those structures, scaled to their own volumes of the host, and may themselves prefer others. The searches, relaxations and vibrations used 400 eV, the k-point (¼, ¼, ¼), Gaussian smearing of 0.15 eV and, for most elements, cheaper PAW files. The final single points used 500 eV, a shifted 2×2×2 mesh and smearing of 0.1 eV, extrapolated to none, with the files N_GW_new, Ta_pv, Ir. Atoms were moved without spin. r²SCAN's final run was repeated from starting moments for the glass alone, and for another structure if that or a rough test of its own gained over 0.01 eV. The lower counts, and the other methods have no spin. r²SCAN favours moments, so a few μB in a cell needn't mean that the real glass is magnetic. The potential's own forces on the glass alone were subtracted from it, and we added weak springs against the glass's rearrangements, which it puts too low. Sites and tops were ranked by DFT's single points, less the potential's estimate of their further relaxation, and it also chose the steps of DFT's relaxations. The highest saddle was converged on DFT's forces, has a negative curvature along its mode, and was relaxed to both sides. The energies of the other sites and tops are r²SCAN's single points at structures that the potential relaxed, and so are too high, and can lie over the converged saddle. The chain's neighbours and jumps are all the potential's, and its sample of places is spread evenly over the potential's ranking.", "lab_check": "This sort of case hasn't been checked against measurements. For H in metallic glasses, the same calculation mostly gave barriers that were too high, by 30 to 80%, and too low a D.", "known_errors": "Six cells with H, O or F were repeated in r²SCAN in four ways: on a 3×3×3 mesh, at 600 eV with more exact PAW files, relaxed on the final settings, and in a second program (our DFT code). The activation energy of diffusion moved by at most 0.08 eV or 6%, and the solution energy by at most 0.03 eV or 14% for H, and 0.11 eV or 3% for O and F. The search can err by more. A harder map, from another seed, changed neither energy in three cells with H. In six with O or F it left the solution energy alone, and changed the activation energy by −7 to +3%, or once by −13% through a fall of the glass's own. In three with Cl it moved the solution energy by −0.9 to +0.2 eV (up to 70%), and the activation energy by −8 to +39%. Relaxing four more sites in DFT gave a lower total energy in 2 of 12 cells with O or F, by 8 and 24% of the activation energy, perhaps through falls of the glass's own. No other guest had these tests. They came before a further search, with the guest in each host atom's place, which a cell names if it had it. Between the cells of one glass, the activation energy of diffusion has a standard deviation of about 15%. The solution energy's is 0.06 eV for H in alloys and 0.2 eV in nitrides and carbides (of a typical 0.4 eV), 0.2 to 0.3 eV for N, O and F (about 10%), 0.3 to 0.4 eV for B, C and Cl (35 to 50%), and 0.2, 0.45 and 0.7 eV for He, S and Ar (about 20%). Br's is 0.7 eV, as large as its typical value. A smaller difference between two hosts may be chance.", "the_host": {"cells": "3 periodic cells with no surface, chosen from four or five for a low energy and no strong Bragg peak, though so small a cell can be partly ordered or demixed. Learned potentials quenched them from the melt (NEP89, under 1 GPa, at about 40 and 100 K/ps; PET-MAD-S 1.6 at about 70 K/ps). The learned PET-MAD-S 1.6 annealed each briefly and kept whichever of 630 or more local disturbances, swaps of unlike atoms among them, lowered it, and r²SCAN relaxed it to about zero stress, in our DFT code, which also gave its density and modulus. Such a glass can still settle further, and a deposited film can be more porous, less pure or crystalline.", "atoms_in_a_cell": {"Ir": 45, "Ta": 55}, "density_g_cm3": 18.39, "rough_bulk_modulus_GPa": 260.0}, "definitions": "The guest is one added, neutral atom in a cell of fixed size. No atom is taken out, so a slow reaction with the film could end lower. Its solution energy is that of the lowest site found, over the glass and one atom's share of N₂ gas, in the same method. The activation energy of permeation is that of the highest saddle on the lowest chain of hops found that repeats without end, in whichever direction is easiest, from the same zero, and can be negative. That of diffusion is the difference of the two. Both are for a dilute guest that has found the lowest site, with no pores, surfaces or other guests, and none of the three includes vibrations. A chain restores the glass once in each period, so any easier way that leaves it changed, as by trading places with its atoms, is missed. Sites at which the potential shows that the glass has had a fall of its own aren't used. Where DFT still finds that the glass's moves at the site or the saddle lower it without the guest, that energy counts from the lower glass. The guest's own damage can hide such a fall, and none is taken out of the total energies of the chain and the other places. Vibrations are the guest's own, harmonic, with the host held, and at the saddle the two highest count. All three can be real there, since the unstable mode also moves the host. A zero-point term is to be added to its energy. D can be off by several orders of magnitude, and by most when cold. It's the chain's mean squared jump times the quantum harmonic rate from the lowest site over the highest saddle, with no tunnelling, no other sites filled and no other saddles. Its mean over the cells is geometric. A partial volume comes from the rise in pressure and the host's rough bulk modulus, and so does the estimated change at a relaxed volume, which isn't included in any value. Neighbours are at most 15% farther than the nearest atom, or 28% once each distance is divided by the sum of the two covalent radii. atoms_near gives the x, y and z from the guest, in Å, of the atoms within 3.4 Å. Charges are Bader's.", "means_over_the_cells": {"solution_energy_eV": {"r²SCAN": -2.61, "PBEsol": -2.8, "RPBE": -1.99}, "activation_energy_of_permeation_eV": {"r²SCAN": 0.37, "PBEsol": 0.1, "RPBE": 0.77}, "activation_energy_of_diffusion_eV": {"r²SCAN": 2.98, "PBEsol": 2.9, "RPBE": 2.76}, "zero-point_terms_eV": {"r²SCAN": {"solution_energy": 0.02, "activation_energy_of_permeation": -0.01, "activation_energy_of_diffusion": -0.03}}, "log10_of_D_in_m²_per_s": {"25 °C": {"r²SCAN": -56.7, "PBEsol": -55.5, "RPBE": -53.1, "spread": 3.6}, "100 °C": {"r²SCAN": -46.6, "PBEsol": -45.7, "RPBE": -43.8, "spread": 2.9}, "400 °C": {"r²SCAN": -28.8, "PBEsol": -28.2, "RPBE": -27.2, "spread": 1.6}}, "log10_of_the_ideal_gas's_pressure_in_bar_that_half_fills_the_lowest_site": {"25 °C": {"r²SCAN": -79.4, "PBEsol": -85.8, "RPBE": -58.5, "spread": 27.3}, "100 °C": {"r²SCAN": -61.6, "PBEsol": -66.7, "RPBE": -44.9, "spread": 21.8}, "400 °C": {"r²SCAN": -30.2, "PBEsol": -33.0, "RPBE": -20.9, "spread": 12.1}}}, "methods_agree_on_the_sign_of": {"solution_energy": true, "activation_energy_of_permeation": true}, "methods'_spread_as_a_%_of_the_activation_energy_of_diffusion": 7, "by_cell": {"cell 1": {"search": "On the potential, 220 starts, 100 shakes of the lower sites and 311 rough paths gave sites at 151 places over 1 Å apart, and 41 saddles. No saddles were found to join 2 of the paths that were refined, which count by their highest points. In its further search for the lowest site, 500 starts had the guest in a host atom's place, and that atom in a hole beside it.", "solution_energy_eV": {"r²SCAN": -2.97, "PBEsol": -3.2, "RPBE": -2.31}, "activation_energy_of_permeation_eV": {"r²SCAN": 0.49, "PBEsol": 0.21, "RPBE": 0.89}, "activation_energy_of_diffusion_eV": {"r²SCAN": 3.46, "PBEsol": 3.41, "RPBE": 3.21}, "r²SCAN": {"lowest_site": {"neighbours_Å": "Ta 2.16, Ta 2.16, Ta 2.18, Ta 2.20, Ta 2.21, Ta 2.22", "charge_e": -1.78, "cell's_moment_μB": {"with_the_guest": 0.0, "glass_alone": 0.0}, "wavenumbers_per_cm": "490, 498, 583", "partial_volume_Å³": 1.5, "estimated_change_at_a_relaxed_volume_eV": -0.01, "host's_largest_move_Å": "Ta 0.20", "without_the_guest": "the glass relaxes back", "atoms_near": "Ta 2.12 -0.19 -0.35; Ta -2.13 0.24 0.25; Ta 0.41 -0.82 1.98; Ta -0.32 -1.96 -0.94; Ta -0.19 0.88 -2.02; Ta 0.00 2.04 0.88; Ir 1.54 -2.83 0.67; Ir -1.85 0.94 2.67"}, "highest_saddle": {"neighbours_Å": "Ta 1.98, Ir 2.05, Ta 2.12, Ta 2.37", "charge_e": -1.49, "cell's_moment_μB": {"with_the_guest": 0.0, "glass_alone": 0.0}, "wavenumbers_per_cm": "206i, 336, 694", "partial_volume_Å³": 5.7, "estimated_change_at_a_relaxed_volume_eV": -0.06, "host's_largest_move_Å": "Ir 0.85", "without_the_guest": "the glass relaxes back", "atoms_near": "Ta 0.47 -1.84 -0.56; Ir -1.04 1.27 1.23; Ta 1.25 1.46 -0.91; Ta 1.44 0.20 1.87; Ta -2.42 -0.78 -0.38; Ta -0.90 -1.49 2.18; Ta -0.97 -0.29 -2.66; Ir 2.46 -0.77 -1.83"}, "total_energies_over_the_lowest_site's_on_the_searches'_settings_eV": {"an_even_sample_of_the_places": [["4 Ta", 1.64], ["1 Ir, 4 Ta", 2.29], ["1 Ir, 4 Ta", 2.56], ["1 Ir, 3 Ta", 2.65], ["2 Ir, 3 Ta", 2.74], ["1 Ir, 3 Ta", 3.26], ["2 Ir, 3 Ta", 3.57], ["2 Ir, 3 Ta", 3.85], ["2 Ir, 2 Ta", 4.0], ["3 Ir, 2 Ta", 4.53]], "one_period_of_the_chain": [{"from": "1 Ir, 4 Ta", "site_eV": 2.29, "jump_Å": 1.9, "through": "1 Ir, 4 Ta", "converged_saddle_eV": 3.34}, {"from": "1 Ir, 4 Ta", "site_eV": 2.03, "jump_Å": 2.3, "through": "3 Ta", "top_eV": 3.04}, {"from": "6 Ta", "site_eV": 2.12, "jump_Å": 0.4, "saddle": "none on the potential"}, {"from": "5 Ta", "site_eV": 2.03, "jump_Å": 2.2, "through": "4 Ta", "converged_saddle_eV": 3.33}, {"from": "1 Ir, 5 Ta", "site_eV": 1.77, "jump_Å": 2.5, "through": "1 Ir, 3 Ta", "top_eV": 3.22}, {"from": "1 Ir, 4 Ta", "site_eV": 2.56, "jump_Å": 2.1, "through": "3 Ta", "top_eV": 2.85}, {"from": "5 Ta", "site_eV": 1.92, "jump_Å": 2.2, "through": "4 Ta", "rough_path's_top_eV": 2.01}, {"from": "1 Ir, 4 Ta", "site_eV": 1.83, "jump_Å": 1.4, "through": "1 Ir, 4 Ta", "top_eV": 2.53}, {"from": "1 Ir, 5 Ta", "site_eV": 2.48, "jump_Å": 0.7, "through": "1 Ir, 5 Ta", "top_eV": 2.51}, {"from": "2 Ir, 3 Ta", "site_eV": 2.54, "jump_Å": 1.4, "through": "1 Ir, 3 Ta", "top_eV": 2.78}, {"from": "2 Ir, 4 Ta", "site_eV": 2.54, "jump_Å": 1.2, "through": "2 Ir, 4 Ta", "top_eV": 2.54}, {"from": "1 Ir, 4 Ta", "site_eV": 2.24, "jump_Å": 1.5, "through": "4 Ta", "top_eV": 2.76}]}}}, "cell 2": {"search": "On the potential, 220 starts, 100 shakes of the lower sites and 424 rough paths gave sites at 159 places over 1 Å apart, and 37 saddles. No saddles were found to join 4 of the paths that were refined, which count by their highest points. In its further search for the lowest site, 500 starts had the guest in a host atom's place, and that atom in a hole beside it.", "solution_energy_eV": {"r²SCAN": -2.72, "PBEsol": -2.91, "RPBE": -2.12}, "activation_energy_of_permeation_eV": {"r²SCAN": 0.48, "PBEsol": 0.22, "RPBE": 0.86}, "activation_energy_of_diffusion_eV": {"r²SCAN": 3.2, "PBEsol": 3.13, "RPBE": 2.98}, "r²SCAN": {"lowest_site": {"neighbours_Å": "Ta 2.08, Ta 2.12, Ta 2.18, Ta 2.23, Ta 2.31, Ta 2.48", "charge_e": -1.75, "cell's_moment_μB": {"with_the_guest": 0.0, "glass_alone": 0.0}, "wavenumbers_per_cm": "348, 519, 595", "partial_volume_Å³": 3.8, "estimated_change_at_a_relaxed_volume_eV": -0.03, "host's_largest_move_Å": "Ta 0.60", "without_the_guest": "the glass relaxes to another state, at +0.02 eV on the searches' settings", "atoms_near": "Ta -1.49 -1.43 -0.26; Ta -0.12 -0.02 2.12; Ta 1.56 1.52 -0.07; Ta -0.20 0.54 -2.15; Ta -1.58 1.69 0.06; Ta 1.42 -2.02 0.18; Ir 2.49 -0.57 -1.73"}, "highest_saddle": {"neighbours_Å": "Ta 1.93, Ir 1.97, Ta 2.16, Ta 2.22", "charge_e": -1.49, "cell's_moment_μB": {"with_the_guest": 0.0, "glass_alone": 0.0}, "wavenumbers_per_cm": "229i, 379, 838", "partial_volume_Å³": 7.0, "estimated_change_at_a_relaxed_volume_eV": -0.06, "host's_largest_move_Å": "Ir 0.65", "without_the_guest": "the glass relaxes back", "atoms_near": "Ta -0.69 -1.51 -0.99; Ir 0.85 1.61 0.77; Ta -0.81 -0.62 1.90; Ta 1.87 0.18 -1.18; Ta -2.30 1.26 -0.04; Ta -0.40 1.82 -2.26; Ta 2.10 -1.17 1.90; Ir -3.13 -1.18 0.23"}, "total_energies_over_the_lowest_site's_on_the_searches'_settings_eV": {"an_even_sample_of_the_places": [["1 Ir, 5 Ta", 1.27], ["2 Ir, 4 Ta", 1.71], ["4 Ta", 2.08], ["1 Ir, 4 Ta", 2.71], ["1 Ir, 4 Ta", 2.69], ["2 Ir, 3 Ta", 3.39], ["1 Ir, 4 Ta", 3.3], ["2 Ir, 3 Ta", 3.41], ["1 Ir, 4 Ta", 3.67], ["3 Ir, 3 Ta", 3.82]], "one_period_of_the_chain": [{"from": "1 Ir, 4 Ta", "site_eV": 2.02, "jump_Å": 2.1, "through": "1 Ir, 3 Ta", "converged_saddle_eV": 3.11}, {"from": "1 Ir, 4 Ta", "site_eV": 2.73, "jump_Å": 0.5, "through": "1 Ir, 4 Ta", "top_eV": 2.47}, {"from": "1 Ir, 3 Ta", "site_eV": 2.44, "jump_Å": 0.7, "saddle": "none on the potential"}, {"from": "1 Ir, 3 Ta", "site_eV": 2.66, "jump_Å": 1.4, "saddle": "none on the potential"}, {"from": "5 Ta", "site_eV": 1.61, "jump_Å": 0.5, "through": "4 Ta", "top_eV": 2.04}, {"from": "4 Ta", "site_eV": 1.97, "jump_Å": 2.0, "through": "3 Ta", "top_eV": 2.85}, {"from": "2 Ir, 4 Ta", "site_eV": 2.11, "jump_Å": 1.2, "through": "4 Ta", "top_eV": 1.97}, {"from": "5 Ta", "site_eV": 1.87, "jump_Å": 1.5, "through": "4 Ta", "top_eV": 1.78}, {"from": "6 Ta", "site_eV": 0.43, "jump_Å": 1.4, "saddle": "none on the potential"}, {"from": "4 Ta", "site_eV": 2.59, "jump_Å": 0.9, "through": "4 Ta", "top_eV": 2.68}, {"from": "4 Ta", "site_eV": 2.33, "jump_Å": 1.2, "through": "4 Ta", "top_eV": 2.81}, {"from": "1 Ir, 4 Ta", "site_eV": 2.32, "jump_Å": 0.2, "through": "2 Ir, 4 Ta", "top_eV": 2.41}, {"from": "2 Ir, 4 Ta", "site_eV": 2.37, "jump_Å": 1.9, "through": "1 Ir, 3 Ta", "top_eV": 2.5}, {"from": "1 Ir, 4 Ta", "site_eV": 1.58, "jump_Å": 0.1, "through": "1 Ir, 4 Ta", "top_eV": 1.48}, {"from": "1 Ir, 4 Ta", "site_eV": 1.44, "jump_Å": 2.0, "through": "1 Ir, 3 Ta", "top_eV": 2.07}, {"from": "1 Ir, 5 Ta", "site_eV": 1.62, "jump_Å": 1.8, "through": "1 Ir, 3 Ta", "top_eV": 2.82}, {"from": "2 Ir, 4 Ta", "site_eV": 2.14, "jump_Å": 1.0, "through": "2 Ir, 4 Ta", "rough_path's_top_eV": 2.86}, {"from": "2 Ir, 3 Ta", "site_eV": 2.55, "jump_Å": 2.2, "through": "1 Ir, 3 Ta", "top_eV": 2.68}, {"from": "1 Ir, 5 Ta", "site_eV": 1.67, "jump_Å": 1.4, "through": "4 Ta", "top_eV": 3.2}, {"from": "5 Ta", "site_eV": 2.9, "jump_Å": 0.3, "through": "1 Ir, 3 Ta", "rough_path's_top_eV": 2.56}, {"from": "1 Ir, 3 Ta", "site_eV": 2.57, "jump_Å": 1.3, "saddle": "none on the potential"}, {"from": "1 Ir, 5 Ta", "site_eV": 0.64, "jump_Å": 0.0, "through": "1 Ir, 5 Ta", "top_eV": 0.65}, {"from": "1 Ir, 5 Ta", "site_eV": 0.79, "jump_Å": 1.6, "saddle": "none on the potential"}]}}}, "cell 3": {"search": "On the potential, 220 starts, 100 shakes of the lower sites and 295 rough paths gave sites at 162 places over 1 Å apart, and 25 saddles. No saddles were found to join 7 of the paths that were refined, which count by their highest points. In its further search for the lowest site, 500 starts had the guest in a host atom's place, and that atom in a hole beside it.", "solution_energy_eV": {"r²SCAN": -2.13, "PBEsol": -2.29, "RPBE": -1.54}, "activation_energy_of_permeation_eV": {"r²SCAN": 0.13, "PBEsol": -0.12, "RPBE": 0.56}, "activation_energy_of_diffusion_eV": {"r²SCAN": 2.27, "PBEsol": 2.17, "RPBE": 2.1}, "r²SCAN": {"lowest_site": {"neighbours_Å": "Ta 2.07, Ta 2.08, Ta 2.16, Ta 2.21, Ta 2.29, Ta 2.42", "charge_e": -1.76, "cell's_moment_μB": {"with_the_guest": 0.0, "glass_alone": 0.0}, "wavenumbers_per_cm": "392, 469, 673", "partial_volume_Å³": 5.2, "estimated_change_at_a_relaxed_volume_eV": -0.05, "host's_largest_move_Å": "Ir 0.48", "without_the_guest": "the glass relaxes back", "atoms_near": "Ta 0.94 1.72 0.68; Ta -0.81 -1.59 -1.07; Ta 0.59 -1.24 1.67; Ta -1.92 0.62 0.90; Ta -0.65 1.56 -1.54; Ta 2.09 -0.75 -0.96; Ir 0.28 -0.34 -3.13"}, "highest_saddle": {"neighbours_Å": "Ta 2.02, Ta 2.07, Ir 2.19, Ir 2.20, Ta 2.58", "charge_e": -1.4, "cell's_moment_μB": {"with_the_guest": 0.0, "glass_alone": 0.0}, "wavenumbers_per_cm": "238i, 392, 614", "partial_volume_Å³": 5.0, "estimated_change_at_a_relaxed_volume_eV": -0.05, "host's_largest_move_Å": "Ta 0.37", "without_the_guest": "the glass relaxes back", "atoms_near": "Ta -0.24 -0.97 -1.76; Ta 0.58 -0.38 1.95; Ir 2.09 0.58 -0.35; Ir -1.96 0.41 0.91; Ta -0.97 2.01 -1.29; Ta 0.59 2.42 0.85; Ta -1.33 -2.28 0.67"}, "total_energies_over_the_lowest_site's_on_the_searches'_settings_eV": {"an_even_sample_of_the_places": [["1 Ir, 5 Ta", 1.16], ["1 Ir, 4 Ta", 0.99], ["1 Ir, 4 Ta", 1.6], ["1 Ir, 4 Ta", 1.77], ["1 Ir, 3 Ta", 2.25], ["1 Ir, 3 Ta", 2.38], ["2 Ir, 3 Ta", 2.88], ["2 Ir, 3 Ta", 2.81], ["2 Ir, 2 Ta", 2.92], ["3 Ir, 1 Ta", 3.65]], "one_period_of_the_chain": [{"from": "2 Ir, 4 Ta", "site_eV": 1.36, "jump_Å": 2.2, "through": "2 Ir, 3 Ta", "converged_saddle_eV": 2.24}, {"from": "4 Ta", "site_eV": 1.25, "jump_Å": 2.2, "through": "1 Ir, 4 Ta", "top_eV": 1.93}, {"from": "2 Ir, 3 Ta", "site_eV": 1.58, "jump_Å": 1.6, "through": "1 Ir, 3 Ta", "top_eV": 2.25}, {"from": "1 Ir, 5 Ta", "site_eV": 1.88, "jump_Å": 2.2, "through": "1 Ir, 3 Ta", "top_eV": 2.1}, {"from": "6 Ta", "site_eV": 0.25, "jump_Å": 1.3, "through": "4 Ta", "top_eV": 1.14}, {"from": "1 Ir, 4 Ta", "site_eV": 0.9, "jump_Å": 1.0, "through": "1 Ir, 4 Ta", "top_eV": 1.03}, {"from": "1 Ir, 4 Ta", "site_eV": 0.76, "jump_Å": 1.4, "through": "4 Ta", "top_eV": 0.84}, {"from": "5 Ta", "site_eV": 0.54, "jump_Å": 1.3, "saddle": "none on the potential"}, {"from": "5 Ta", "site_eV": 1.6, "jump_Å": 1.3, "through": "4 Ta", "top_eV": 1.62}, {"from": "5 Ta", "site_eV": 1.09, "jump_Å": 0.8, "through": "4 Ta", "top_eV": 1.33}, {"from": "4 Ta", "site_eV": 1.08, "jump_Å": 1.6, "through": "4 Ta", "top_eV": 1.5}, {"from": "4 Ta", "site_eV": 1.19, "jump_Å": 0.4, "through": "4 Ta", "top_eV": 1.23}, {"from": "5 Ta", "site_eV": 1.23, "jump_Å": 1.2, "through": "1 Ir, 4 Ta", "top_eV": 1.68}, {"from": "1 Ir, 4 Ta", "site_eV": 1.65, "jump_Å": 1.4, "through": "1 Ir, 3 Ta", "top_eV": 1.91}, {"from": "1 Ir, 4 Ta", "site_eV": 0.99, "jump_Å": 0.1, "through": "1 Ir, 4 Ta", "top_eV": 1.6}, {"from": "1 Ir, 4 Ta", "site_eV": 1.32, "jump_Å": 0.8, "through": "1 Ir, 5 Ta", "top_eV": 1.73}, {"from": "1 Ir, 5 Ta", "site_eV": 1.58, "jump_Å": 1.4, "through": "6 Ta", "top_eV": 1.88}, {"from": "1 Ir, 4 Ta", "site_eV": 1.35, "jump_Å": 0.1, "through": "1 Ir, 4 Ta", "top_eV": 1.73}]}}}}, "run_times": ["r²SCAN relaxation of the glass alone, in VASP, 3 runs (100 atoms): 450 to 619 s each on 16 vCPUs (Intel Xeon).", "a map of the guest's sites and hops on the learned potential PET-MAD-S 1.6, 3 runs (101 atoms): 1,797 to 3,489 s each on 32 vCPUs (AMD EPYC, Intel Xeon).", "r²SCAN single points, relaxations and vibrations at the guest's sites, in VASP, 5 runs (101 atoms): 565 to 3,819 s each on 32 vCPUs (AMD EPYC, Intel Xeon).", "final r²SCAN single point without spin, in VASP, 9 runs (100 to 101 atoms): 1,035 to 1,858 s each on 32 vCPUs (AMD EPYC, Intel Xeon).", "final r²SCAN single point with spin, in VASP, 3 runs (100 atoms): 1,900 to 2,514 s each on 32 vCPUs (AMD EPYC, Intel Xeon).", "r²SCAN single points with and without spin, in VASP, 6 runs (101 atoms): 639 to 858 s each on 16 vCPUs (AMD EPYC, Intel Xeon).", "final PBEsol single point without spin, in VASP, 9 runs (100 to 101 atoms): 416 to 759 s each on 32 vCPUs (AMD EPYC, Intel Xeon).", "final RPBE single point without spin, in VASP, 9 runs (100 to 101 atoms): 423 to 671 s each on 32 vCPUs (AMD EPYC, Intel Xeon).", "r²SCAN relaxation of the glass with its guest taken out, in VASP, 6 runs (100 atoms): 643 to 1,364 s each on 16 vCPUs (AMD EPYC).", "r²SCAN single points, saddles and vibrations along the guest's chains of hops, in VASP, 3 runs (101 atoms): 6,631 to 7,382 s each on 32 vCPUs (AMD EPYC, Intel Xeon).", "the guest in the host's atoms' places, on the learned potential PET-MAD-S 1.6, 3 runs (101 atoms): 764 to 927 s each on 32 vCPUs (AMD EPYC, Intel Xeon).", "r²SCAN single points of the guest's gas or crystal, in VASP (2 atoms): 238 s on 16 vCPUs (Intel Xeon).", "PBEsol single points of the guest's gas or crystal, in VASP (2 atoms): 214 s on 16 vCPUs (AMD EPYC).", "RPBE single points of the guest's gas or crystal, in VASP (2 atoms): 328 s on 16 vCPUs (AMD EPYC)."]}